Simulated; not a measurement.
{"formula": "Cs3CaGe2Br9", "space_group": "P-3m1", "property": "orbital make-up of the electronic states", "method": {"name": "r²SCAN+rVV10, with Löwdin's projections of the states", "program": "our DFT code", "known_error": "In our tests on 61 crystals, our DFT code and VASP agreed within 0.05 eV on a centre and 1 point on a share nine times in ten, but another choice of orbitals often changes a share by 10 to 60% of itself, and typically moves a centre by 0.1 eV, or by 0.3 for an early metal's d and 0.7 for a metal's p."}, "notes": ["Our DFT code projects the states on free atoms' orbitals, made orthogonal by Löwdin's method, and our own script averages over energy, so counts and shares are approximate.", "A shell's centre is the mean energy of the middle 80% of its filled states, over all its element's atoms, and its marks are the means around their 10% and 90% points. Its count includes its share of the bonds, so a formally empty shell has one too.", "Energies are from the valence-band top, and states are counted down to −17 eV. A shell may have gaps between its marks, so its centre is a mean and needn't be a level. Weight in a distant band can pull a mark far out, and the centre too.", "The shares of the highest filled and the lowest empty state are means over any states that are degenerate with them. Those within 0.3 eV can differ, since a flatter band nearby can outweigh that state.", "The rest of the states lies in shells that aren't named, such as most elements' outer s, or in no orbital, as between the atoms. Most metals' empty p shells aren't projected on, so their neighbours' counts and shares take in part of that weight.", "The empty d shell of Ca is projected on for the shares, and not for the counts.", "The empty d shell of Cs isn't projected on, so the other atoms' shares take in part of that weight.", "The d shell of Ca is wide enough to take in part of the neighbours' states, so its weight in the filled states can be too high.", "These states are calculated without spin–orbit coupling, which would split Br 4p and Cs 5p.", "The remaining notes are on the crystal's structure and ground state.", "The gap of a halide in r²SCAN+rVV10 is typically 25 to 35% too narrow, by our tests."], "values": {"filled_shells": {"Cs 5p": {"electrons_per_atom": 6.0, "centre_eV": -7.79, "lower_mark_eV": -7.8, "upper_mark_eV": -7.7}, "Ge 4s": {"electrons_per_atom": 1.9, "centre_eV": -6.47, "lower_mark_eV": -9.9, "upper_mark_eV": -0.6}, "Ge 4p": {"electrons_per_atom": 1.7, "centre_eV": null, "lower_mark_eV": null, "upper_mark_eV": -2.5}, "Br 4p": {"electrons_per_atom": 5.6, "centre_eV": -2.37, "lower_mark_eV": -4.0, "upper_mark_eV": -1.5}}, "shares_within_0.3_eV_of_the_valence_band_top_percent": {"Br 4p": 60, "Ge 4s": 30, "Ge 4p": 4, "Ca 3d": 2, "the rest": 4}, "shares_within_0.3_eV_of_the_conduction_band_bottom_percent": {"Ge 4p": 71, "Br 4p": 9, "Ca 3d": 2, "the rest": 17}, "shares_of_the_highest_filled_state_percent": {"Br 4p": 62, "Ge 4s": 32, "Ge 4p": 4, "the rest": 3}, "shares_of_the_lowest_empty_state_percent": {"Ge 4p": 71, "Br 4p": 5, "Ca 3d": 2, "Ge 4s": 1, "the rest": 22}}, "structure": {"cell": {"a": 7.865, "c": 9.633}, "sites": [["Cs", "1a", 0, 0, 0], ["Cs", "2d", "1/3", "2/3", 0.3324], ["Ca", "1b", 0, 0, 0.5], ["Ge", "2d", "1/3", "2/3", 0.8392], ["Br", "3e", 0.5, 0, 0], ["Br", "6i", 0.1694, 0.8306, 0.6703]], "relaxed_in": "r²SCAN+rVV10", "starting_structure": "a calculated one from the Alexandria database"}, "ground_state": {"method": "r²SCAN+rVV10", "program": "our DFT code", "energy_above_hull_meV_per_atom": 23, "magnetic_order": "none"}, "notes_on_the_results": {"notes": ["Part of Ge 4p lies far down, among the s bands, which pull its lower mark down to −14.7 eV, and can pull its centre too, which comes out at −5.15 eV, so neither is given as a value.", "The highest energy at which Cs 5p holds most of the states is −7.73 eV, with no empty range between that and the next filled states."]}, "run_times": {"this_property": ["Our DFT code, r²SCAN+rVV10 single point with density of states, 2 runs (15 atoms, 48 k-points, 384-point k-mesh for the density of states): 30 to 32 s each on 16 vCPUs (Intel Xeon).", "Of these, the runs added for the analysis of the shells (methods run: r²SCAN+rVV10) used 8.0 vCPU-minutes.", "Of these, the runs added for the analysis of the band edges (methods run: r²SCAN+rVV10) used 8.5 vCPU-minutes.", "A calculation may also rest on runs that weren't added for it."]}}